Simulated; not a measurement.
{"formula": "CsCaCo2Cl8", "space_group": "P-1", "property": "refractive index and optical absorption", "method": {"name": "r²SCAN+U+rVV10 by independent particles, moved to HSE06's gap, without excitons, local fields, phonons or spin–orbit coupling", "program": "dft", "known_error": "Our tests don't cover a spectrum that fails its checks."}, "notes": ["HSE06 can hold up moments and open a false gap in a compound that is really a metal, as many with one d electron or a mixed valence are.", "The remaining notes are on the crystal's structure and ground state.", "In our tests on five chlorides and bromides, the gap in r²SCAN with a U was up to 1.5 eV too narrow.", "r²SCAN+U+rVV10 can choose the wrong magnetic order, or give one to a crystal that really has none."], "caution": "Some of these results are doubtful; see the notes after them.", "structure": {"cell": {"a": 6.421, "b": 6.432, "c": 9.782, "alpha": 71.58, "beta": 71.65, "gamma": 60.12}, "sites": [["Cs", "1a", 0, 0, 0], ["Ca", "1h", 0.5, 0.5, 0.5], ["Co", "2i", 0.2449, 0.253, 0.2486], ["Cl", "2i", 0.102, 0.4363, 0.6711], ["Cl", "2i", 0.2094, 0.9033, 0.3267], ["Cl", "2i", 0.3088, 0.3448, 0.0071], ["Cl", "2i", 0.4362, 0.791, 0.6768]], "relaxed_in": "r²SCAN+U+rVV10 (U = 2.3 eV on Co)", "starting_structure": "a calculated one from the Alexandria database"}, "values": {"refractive_index_at_589_nm": null, "onset_of_direct_absorption_at_1_per_μm_eV": null}, "ground_state": {"method": "r²SCAN+U+rVV10", "program": "dft", "energy_above_hull_meV_per_atom": 78, "magnetic_order": "antiferromagnetic", "kind_of_order_is_decided_in_this_method": false}, "notes_on_the_results": {"notes": ["The unshifted direct gap is under 0.15 eV. The dipoles grow as one over that gap, and a shift doesn't shrink them, so the absorption near the edge can be far too high. So none of the figures in these notes is given as a value.", "Optical spectrum by independent particles, in the DFT code with r²SCAN+U+rVV10, without excitons, local fields, phonons or spin–orbit coupling. Every transition is moved up by 0.15 eV, which makes the least direct gap 0.28 eV, as in HSE06. That is also its band gap, to within 0.02 eV.", "The transition across r²SCAN+U+rVV10's least direct gap is weak: its Kane energy 2|p|²/m is 0.04 eV, as a mean over polarisations. No transition at that point up to 3.0 eV higher has a mean Kane energy of 1 eV. But absorption is strong just above that gap, from transitions at other k-points, so this one doesn't describe the edge, which is given no Kane energy.", "Averaged over polarisations, absorption reaches 1 per μm (10⁴ cm⁻¹) at 0.28 eV, which is at the band gap of 0.27 eV, and 10 per μm at 0.29 eV. At 589 nm (2.10 eV) it is 2.4 per μm.", "Some polarisation reaches 1 per μm at 0.28 eV, and at 0.54 eV all of them do, a spread of 0.26 eV. The first polarisation lies at 36° from c and the last at 47° from b, 69° apart.", "Up to 7 eV, the mean ε₂, smoothed by 0.1 eV, has 5 peaks, of which the lowest in energy and the most prominent are 1.2 at 1.3 eV, 0.53 at 3.3 eV, 0.95 at 4.3 eV and 0.74 at 5.7 eV.", "With the ions held, the mean permittivity is 13.71 in the static limit, for a long-wave index of 3.70 and a birefringence of 3.638. At 589 nm the mean refractive index is 1.58 (1.48 nearly perpendicular to the bc plane, 1.59 at 38° from c and 1.67 at 19° from b), with a birefringence of 0.185. That photon's energy lies above the direct gap, so the index there is the real part of a complex one, and can change fast with the wavelength. The mean index rises by 0.0289 from 656 to 486 nm, for an Abbe number of 20.2, which doesn't count, since the crystal absorbs at or near those wavelengths.", "Sunlight (AM1.5G) offers 69.0 mA/cm² above the band gap of 0.27 eV, of which a film 500 nm thick on a mirror, with no reflection at its front, absorbs 60.4. With only the radiative loss of a perfect absorber with that gap, the film's efficiency would be 3.4%.", "The shift exceeds the gap that it corrects, so the strength of the absorption near the edge is uncertain. In a magnet one shift for all transitions is crude, and those within an ion's own shell, which colour many such crystals, are missing.", "The remaining notes are on the crystal's structure and ground state.", "The crystal's relaxation began in space group R-3 with 12 atoms in the primitive cell, and didn't keep that symmetry.", "The magnetic order is undecided, since the lowest states are too close to rank with confidence."]}, "run_times": {"this_property": ["HSE06 single point with band energies, 3 runs (24 atoms, 18 k-points, spin-polarised): from 83 s to 1.7 min (both of those: bands at 7 k-points) on 32 vCPUs (Intel Xeon), summing to 4.7 min.", "PBEsol+U single point, 2 runs (24 atoms, 8 k-points, spin-polarised): 20 to 26 s each on 4 vCPUs (Intel Xeon).", "PBEsol+U search for the lowest filling of the orbitals (24 atoms, 8 k-points, spin-polarised, light settings): 4.0 min on 4 vCPUs (Intel Xeon).", "r²SCAN+U+rVV10 single point with independent-particle optics (24 atoms, 160 k-points, 256 bands, k·p interpolation between the k-points, spin-polarised): 12 min on 16 vCPUs (Intel Xeon).", "r²SCAN+U+rVV10 single point with independent-particle optics (24 atoms, 160 k-points, 1 k-point for the optics, 61 empty bands, spin-polarised): 2.2 min on 16 vCPUs (AMD EPYC).", "Together these used 6.6 vCPU-hours."]}}